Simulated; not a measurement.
{"formula": "Cs6Au2BrCl3", "space_group": "C2/m", "property": "band gap", "method": {"name": "HSE06, without phonons or spin–orbit coupling, but for the values that name the coupling", "program": "dft", "known_error": "In our tests on 150 semiconductors to which it gave 1 to 4 eV, HSE06 missed the measured gap by 0.3 eV on average, and was up to about 1 eV too narrow in ionic ones."}, "notes": ["HSE06's band edges were sought on its k-mesh, at points where the ground state's bands lie at or near their edges, and where its own levels pointed to a narrower gap. So a place that symmetry doesn't fix is usually taken from those bands, and is only rough.", "The change that spin–orbit coupling makes to the gap is from HSE06 made self-consistent with it.", "Coordinates of k are in the reciprocal axes of the conventional cell."], "structure": {"cell": {"a": 21.758, "b": 4.961, "c": 10.005, "beta": 103.8}, "sites": [["Cs", "4i", 0.1637, 0, 0.5931], ["Cs", "4i", 0.1698, 0, 0.0805], ["Cs", "4i", 0.4983, 0, 0.2574], ["Au", "4i", 0.3322, 0, 0.6621], ["Br", "2a", 0, 0, 0], ["Cl", "2c", 0, 0, 0.5], ["Cl", "4i", 0.3339, 0, 0.1637]], "relaxed_in": "r²SCAN+rVV10", "starting_structure": "a calculated one from the Alexandria database"}, "values": {"band_gap_eV": 3.74, "gap_type": "indirect", "valence_top_at": "near k = (0.11, 0.44, −0.5)", "conduction_bottom_at": "zone-boundary point k = (1, 0, −0.5)", "least_direct_gap_eV": 3.88, "least_direct_gap_at": "zone-boundary point k = (1, 0, −0.5)", "band_gap_with_spin_orbit_eV": 3.71, "least_direct_gap_with_spin_orbit_eV": 3.85}, "ground_state": {"method": "r²SCAN+rVV10", "program": "dft", "energy_above_hull_meV_per_atom": 65, "band_gap_eV": 3.44, "band_gap_with_spin_orbit_eV": 3.4, "magnetic_order": "none"}, "run_times": {"this_property": ["HSE06 single point with band energies, 2 runs (12 atoms): 12 s (10 k-points, bands at 2 k-points) and 48 s (15 k-points, bands at 8 k-points) on 16 vCPUs.", "HSE06+SOC single point with band energies (12 atoms, 10 k-points, bands at 2 k-points): 70 s on 32 vCPUs (Intel Xeon).", "Together these used 53 vCPU-minutes."]}}